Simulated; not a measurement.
{"formula": "MgPd2PtO6", "space_group": "Cmmm", "property": "point defect", "of": {"defect": "interstitial Mg"}, "method": {"name": "r²SCAN supercell at one k-point, searched from several starting structures in PBEsol, corrected for its size, and set against HSE06's band edges", "program": "VASP 6.6.1, with our DFT code for the band edges and the permittivity, and pydefect 0.10.1 for the correction", "known_error": "This sort of defect wasn't checked systematically, but donors' levels deeper than 0.1 eV were 0.4 eV from measured ones on average, and anion vacancies' 0.6 eV; formation energies were 0.5 eV off for Schottky and Frenkel pairs, nearly all in halides, and a like calculation of neutral oxygen vacancies was 0.8 eV off; those tests had no host whose gap r²SCAN closes."}, "notes": ["Charges from +2 to 0 were calculated, in a supercell of 80 atoms whose images lie 9.5 Å apart. There, at one mean-value k-point, away from Γ, VASP relaxed eight defect structures with PBEsol, and then, with r²SCAN, the best at each charge that the defect held. A relaxation stops, often at its first step in the second functional, once it is predicted to gain under 4 meV more in the first or 8 meV in the second, and that gain is counted. One that runs out of steps may have up to 50 meV left. The size correction (after Kumagai and Oba) uses a static permittivity of 18 to 28 by axis, from our DFT code's perturbation theory with r²SCAN. That functional gives this crystal a direct gap of only 0.07 eV, so the permittivity is a rough one, from a coarse k-mesh that avoids the points of high symmetry.", "Only its likeliest places were calculated, so a lower one may have been missed. Only the nearest neighbours are listed, so longer bonds may be left out."], "caution": "Some of these results are doubtful; see the notes after them.", "values": {"host_band_gap_eV": 0.49, "stable_charges": [2, 1, 0], "further_charges_may_be_stable": true, "transition_levels": [{"charges": "+2/+1", "above_valence_band_eV": 0.4, "below_conduction_band_eV": 0.09, "kind": "shallow donor"}, {"charges": "+1/0", "above_valence_band_eV": 0.47, "below_conduction_band_eV": 0.02, "kind": "shallow donor"}], "formation_energy_with_fermi_level_at_valence_band_top_eV": {"+2": 3.61, "+1": 4.0, "0": 4.47}, "formation_energy_with_fermi_level_in_mid_gap_eV": 4.1, "growth_for_these_energies": {"chemical_potentials_from_elements_at_0_K_eV": {"Mg": -5.49}, "in_equilibrium_with": ["the phases into which the crystal would decompose, in its place", "solid MgPd₃O₆ (structure by analogy)", "solid PdO from the Materials Project", "solid Mg₆PdO₈ (structure by analogy)"]}}, "structure": {"cell": {"a": 7.094, "b": 9.887, "c": 3.153}, "sites": [["Mg", "2a", 0, 0, 0], ["Pd", "4f", 0.25, 0.25, 0.5], ["Pt", "2b", 0.5, 0, 0], ["O", "4j", 0, 0.149, 0.5], ["O", "8p", 0.2101, 0.3737, 0]], "relaxed_in": "r²SCAN", "starting_structure": "a calculated one from the Open Quantum Materials Database"}, "ground_state": {"method": "r²SCAN", "program": "our DFT code", "energy_above_hull_meV_per_atom": 39, "magnetic_order": "none"}, "notes_on_the_results": {"notes": ["Aligned by the mean electrostatic potential, HSE06's valence-band top lies 0.32 eV below r²SCAN's, and its conduction-band bottom 0.16 eV above r²SCAN's, whose gap is 0.01 eV with the supercell's settings. Since its bands meet or nearly do, r²SCAN's edges needn't be the same states as HSE06's, so whatever rests on them is rough. Spin–orbit coupling is left out, and may narrow that gap by up to a few tenths of an eV. Unless it is said below, a deep level stays put while those edges move, so its depth changes by that edge's shift.", "The level (+2/+1) is shallow: no deeper state of its electron was found by a search that began in PBEsol, and a hydrogen-like model with a calculated band mass of 0.76 free-electron masses binds it by roughly 0.093 eV. The level (+1/0) is shallow: no deeper state of its electron was found by a search that began in PBEsol, and a hydrogen-like model with a calculated band mass of 0.76 free-electron masses binds it by roughly 0.023 eV.", "At a charge of +2, it has 6 O at 2.05 to 2.11 Å.", "By these energies the crystal can't form from O₂ at 1000 K and 1 bar (−1.10 eV for O), so, of the growths that its competing phases allow, the one that needs the least of that gas is taken, whether or not it is the best. These energies put the crystal 39 meV per atom above its competing phases of other formulas, so it is taken as level with them, which narrows the chemical potentials' range or fixes them. From its element at 0 K, whatever else that would form, it costs 5.49 eV less.", "This method can miss carriers that trap themselves on low-spin Co in its oxides, so it may miss one on Pd and Pt here, and a shallow level may in truth be deep. No run was made at a negative charge, since the search stops where PBEsol shows no level of the defect's own for more electrons, so such a state isn't ruled out.", "The remaining notes are on the crystal's structure and ground state.", "In r²SCAN, a gap as narrow as this crystal's is often half the real one, or less.", "Spin–orbit coupling takes the ground state's density of states at the Fermi level from 0.00 to 0.06 per eV per atom."]}, "run_times": {"this_property": ["Our DFT code, r²SCAN single point, 2 runs (10 atoms): 8 s (105 k-points) and 12 s (360 k-points) on 4 vCPUs (AMD EPYC).", "Our DFT code, HSE06 single point with band energies, 2 runs (10 atoms, 150 k-points, bands at 4 k-points): 76 to 77 s each on 16 vCPUs (AMD EPYC).", "Our DFT code, HSE06 single point (10 atoms, 150 k-points): 38 s on 16 vCPUs (AMD EPYC).", "Our DFT code, r²SCAN single point with band energies (10 atoms, 189 k-points, bands at 4 k-points): 9 s on 4 vCPUs (AMD EPYC).", "Our DFT code, r²SCAN DFPT permittivity and Born charges with their ground state (10 atoms, 105 k-points): 1.7 min on 16 vCPUs (AMD EPYC).", "Our DFT code, r²SCAN DFPT Γ-point phonons with their ground state (10 atoms, 105 k-points): 9.4 min on 16 vCPUs (AMD EPYC).", "pydefect, finite-size charge corrections, 7 runs: 2 s each on 4 vCPUs (Intel Xeon), summing to 14 s.", "Its runs, timed or not, include those on the perfect crystal, and any on an element, but not those behind its hull of competing phases."]}}